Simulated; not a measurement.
{"formula": "Hf5TaSi4", "space_group": "P4/m", "property": "electric field gradients and quadrupole couplings", "method": {"name": "r²SCAN", "program": "dft", "known_error": "In our tests on 74 crystals, 83 quadrupole couplings of various elements lay typically 10% from the measured ones, and within 25% four times in five, though small ones can be far off."}, "notes": ["Spin–orbit coupling is left out, which can move the gradients at and beside Hf and Ta. In our tests it moved some heavy elements' by next to nothing, and Bi's in Bi₂Se₃ by over half."], "caution": "Some of these results are doubtful; see the notes after them.", "structure": {"cell": {"a": 6.898, "c": 3.679}, "sites": [["Hf", "1a", 0, 0, 0], ["Hf", "4k", 0.1784, 0.3299, 0.5], ["Ta", "1c", 0.5, 0.5, 0], ["Si", "4j", 0.1255, 0.6236, 0]], "relaxed_in": "r²SCAN", "starting_structure": "a guess, made by putting other elements into another crystal's structure, and relaxing or resizing it with learned potentials"}, "values": {"sites": null}, "ground_state": {"method": "r²SCAN", "program": "dft", "energy_above_hull_meV_per_atom": 5, "magnetic_order": "none"}, "notes_on_the_results": {"notes": ["The gradients are for atoms at rest. Vzz is the tensor's principal value of largest size, in 10²¹ V/m², and η its asymmetry. C_Q is the size of eQVzz/h, for ¹⁷⁷Hf, which has spin 7/2 and Q = +3370 mb (Stone, IAEA, INDC(NDS)-0833, 2021). A site's number counts its element's sites in the structure's order. None is given as a value, since a gradient at Hf didn't settle.", "The gradient at Hf1 didn't settle, since its Vzz of about +0.30 changes by 0.14 on a coarser mesh of k-points.", "At Hf2, Vzz = −7.10 at right angles to c and η = 0.22, so ¹⁷⁷Hf has C_Q = 578 MHz and its highest NQR line at 123 MHz.", "Vzz at other sites: Ta +0.81, Si +1.91.", "At another element's site that isn't called unsure, a coarser mesh of k-points may change the gradient by up to a quarter, or by 0.04 × 10²¹ V/m² where it is small."]}, "run_times": {"this_property": ["r²SCAN single point with electric field gradients, 2 runs (10 atoms): 19 s (1,078 k-points) and 26 s (2,160 k-points) on 16 vCPUs (AMD EPYC)."]}}